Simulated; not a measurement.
{"formula": "V6FeSn", "space_group": "Pm-3", "property": "electric field gradients and quadrupole couplings", "method": {"name": "r²SCAN", "program": "dft", "known_error": "In our tests on 74 crystals, none a known magnet or with a U, 83 quadrupole couplings lay typically 10% from the measured ones, but small ones can be far off, and in four salts with nearly degenerate d orbitals Fe's Mössbauer splittings were mostly 1.6 to 3 times too large."}, "notes": ["The gradients are for atoms at rest. Vzz is the tensor's principal value of largest size. A coupling is the size of eQVzz/h, for the isotope's tabulated quadrupole moment Q (Stone, IAEA, INDC(NDS)-0833, 2021).", "Spin–orbit coupling is left out, which can move the gradients at and beside Sn. In our tests it moved some heavy elements' by next to nothing, and Bi's in Bi₂Se₃ by over half.", "The remaining notes are on the crystal's structure and ground state.", "r²SCAN puts the magnetic metals Cr, Fe and Co too low in energy beside many of their compounds, so one that has been made can seem unstable, most of all where that element is among its competing phases.", "r²SCAN can give a metal moments that are too large, or that the real one lacks, and can choose the wrong order."], "caution": "Some of these results are doubtful; see the notes after them.", "structure": {"cell": {"a": 4.809}, "sites": [["V", "6f", 0.2344, 0, 0.5], ["Fe", "1a", 0, 0, 0], ["Sn", "1b", 0.5, 0.5, 0.5]], "relaxed_in": "r²SCAN", "starting_structure": "a guess, made by putting other elements into a structure that a learned potential had relaxed, and scaling its cell"}, "values": {"sites": {"V": {"Vzz_1e21_V_per_m2": -3.6, "asymmetry": 0.65, "Vzz_axis": "along ⟨100⟩", "isotope": "51V", "quadrupole_coupling_size_MHz": 4.53, "highest_NQR_line_MHz": 0.928}, "Fe": {"Vzz_1e21_V_per_m2": -0.96, "asymmetry": 0.88}, "Sn": {"Vzz_1e21_V_per_m2": 1.22, "asymmetry": 0.89}}}, "ground_state": {"method": "r²SCAN", "program": "dft", "energy_above_hull_meV_per_atom": 86, "magnetic_order": "antiferromagnetic"}, "notes_on_the_results": {"notes": ["By Löwdin's projections, V's d orbitals hold 4.07 electrons, and dxy + dx²−y² − (dxz + dyz)/2 − dz² is +0.09, with z along the axis of Vzz. These counts move charge from anions to cations, so they compare only between sites with like neighbours, and to about 0.03 electron. A positive imbalance makes Vzz more positive, but uneven p orbitals, which aren't counted, often outweigh it.", "At Fe and Sn, a coarser mesh of k-points may change the gradient by up to a quarter, or by 0.04 × 10²¹ V/m² where it is small.", "The gradients are those of the magnetic state, whose order, uneven filling of the orbitals or slight distortion can give a site a gradient or an asymmetry that the structure's symmetry forbids. Where it makes a site's atoms differ, the largest is given. Vzz runs from −3.60 to +3.57 at V. An NQR line leaves out the hyperfine field of that order, which would split it.", "Where the asymmetry is near 1, Vzz's sign and axis say little.", "The remaining notes are on the crystal's structure and ground state.", "In its magnetic order, a distortion strains the crystal by up to 0.7%, which is averaged out in the structure that is given."]}, "run_times": {"this_property": ["r²SCAN single point with electric field gradients, 2 runs (16 atoms, spin-polarised): 49 s (384 k-points) and 63 s (900 k-points) on 16 vCPUs (AMD EPYC).", "r²SCAN single point (16 atoms, 432 k-points, spin-polarised): 73 s on 16 vCPUs (AMD EPYC).", "Together these used 49 vCPU-minutes."]}}